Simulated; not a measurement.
{"film": "TaN", "face": "ε-TaN(10-11)", "precursor": "TaI5", "co_reactants": ["N2H4"], "about": "A calculated cycle of thermal atomic layer deposition (ALD), in growth on one face of the film itself, so it says nothing of nucleation on another material. Its values are calculated, and use a measurement only where they say so. The precursor and the process may never have been tried, and volatility wasn't calculated. * marks an adsorbed species, (g) a gas and (s) a solid. Formulas show which atoms are joined, and no multiple bonds.", "caveat": "In rev-vdW-DF2's tests of this slab with Cl, CO and an adatom, a finer k-mesh than the energies' moved an energy of adsorption by up to 0.02 eV (0.7%), a wider cell (where the site was the same) by 0.006 eV (0.3%), and more held layers by 0.03 eV (1.1%), where the percentages are of those energies' mean size. Vibrations are taken on a rigid slab, so by the reduced mass the stretch of a bond to one of its N, other than H's, can be a quarter or more too low. The film is taken to be this form of the crystal, though it may grow in another, or be amorphous.", "series": ["Thermal ALD on ε-TaN(10-11) with N2H4, in which the metal's precursor changes", "Thermal ALD on ε-TaN(10-11) from TaI5, in which the co-reactant changes", "Thermal ALD from TaI5 and N2H4, in which the film or its face changes"], "conditions": "TaI5 at 10 Pa for 2 s, then N2H4 at 100 Pa for 10 s, each followed by 5 s in vacuum.", "method": {"slab": "The slab was cut from the crystal at rev-vdW-DF2's lattice (a = 5.210, c = 2.913 Å), and is 9.2 Å thick, with its lowest 58% of atoms held and N outermost. In rev-vdW-DF2 it had the lowest surface energy of 12 endings with the film's own formula, of 4 low-index faces that aren't polar, each in its smallest cell.", "dft": "Plane-wave PAW DFT in our DFT code. Each adsorbed fragment and each step was calculated alone on a slab about 11 to 14 Å wide. Learned potentials proposed poses and paths, and rev-vdW-DF2 gave the structures and the adsorbates' harmonic vibrations. r²SCAN+rVV10, optB88-vdW and RPBE are single points on those. optB88-vdW is close kin to rev-vdW-DF2, so their agreement shows little. RPBE has no dispersion, and can leave a molecule unbound on those structures, which acts as a false barrier to its landing, so its kinetics means little for bulky precursors.", "network": "The steps were listed by rule: the loss of each ligand, the scissions of small fragments, chosen transfers of H and of ligands, and the ways to volatile products. A step outside that list may be faster. A metal complex or silane that any of our cycles doses is taken only in the pose in which it lands, even where a step makes it on the face. Some have a form that is lower by 0.2 to about 2 eV, so such a step can be far too slow. On a nitride the metal can also take one NH3, or a fragment of it, which may have fewer H as ligands leave. It keeps that while its other ligands leave in one assumed order. The metal and its N then join a nitride as at a kink, bare or with one adsorbed O, or in the further run with one halogen, and nitrides can grow in every run. No N bridges two adsorbed metal atoms, and the slab's own N can be bonded to, but leaves only by way of the solid. An amine or a hydrazine gives the metal N only by breaking on the face. For crowding, species with only N, H and the metal count as a co-reactant's, whichever reactant brought their N.", "rates": "Harmonic transition-state theory, on the adsorbates' own modes less a saddle's lowest, with those under 50 cm⁻¹ raised to that, and ideal gases with their full entropy. There's no tunnelling, and equivalent paths count once. Diffusion and a molecule's landing in its adsorbed state are assumed to have no barrier. An atom joins or leaves a solid, with no barrier, as a bare adatom. On a flat face a lone one usually lies well above the solid, so the last ligand may leave more easily at a real step or island. A metal atom can also do so with one of the face's O, as at a kink, and in a further run with one halogen. Either can give etching, which may or may not be real. Where DFT's layers of a compound film's own elements, or of Al or Zn, gather into islands, atoms also pass straight between those and the solids, which can speed etching as well as growth, though a step's values are a lone adatom's. Other atoms first have to leave theirs.", "simulation": "Our own mean-field rate equations, with 15 sites a nm² and nothing fitted to measurements, ran from the clean face for up to 100 cycles. Residues can go on building up for thousands, so even a growth that isn't marked as still changing may later fall, or stop. By-products never return, one with a metal, Si or B but no C or H leaves no faster than its vapour pressure in that functional allows (where it isn't also a reactant, and the calculated solids and 100 Pa of O2 can make it up; RPBE's is often many powers of ten above the others', and can give false etching), and the face keeps its structure. In a cycle, residues stay on top and block the face, and a solid that their chemical potentials favour is only noted. The precursor was also run by itself, on the steps that all its cycles on this face share, and once more with its metal's carbides, nitrides, oxides and phosphides free to grow and one atomic layer of the film within reach. Any carbon of its own can also become graphite, with no barrier, in a third such run, and in no other. In those three its own O, and its N except on a nitride, are crowded as its other fragments are. No other solid has a surface of its own, so the model can miss the growth of an oxide that ends a real window. The cycles ended sooner only where they repeated exactly, or were very slow to integrate. Any others are marked as still changing if their deposit varied by over 5% plus 0.005 atoms a nm² in the last 30, unless they swing. A swing's mean can depend on the time steps. The metal and each calculated compound of the film's two elements can grow, with no barrier to nucleation or to mixing, though a bare metal atom reaches a compound only through its pure solid, and one atomic layer of the earlier film can react in each cycle, or in the whole of a reactant's run by itself. Many windows rest on that depth. Bare foreign adatoms that are under 1e-20 a site name no solid, unless the face also holds islands of them, or bare carbon chains.", "crowding": "A fragment's binding weakens as in DFT's layers of it, or of one with the same two or more atoms other than H, and steeply beyond the densest, which a small cell can make too sharp for a large ligand. Any other, and NH3, is raised by the layer's spreading pressure times its van der Waals footprint, and if it's volatile by at most its binding. Any attraction in DFT's layers is left out, unless single atoms gather into islands. A gas with a calculated vapour pressure counts as volatile above 1e-4 Pa, a sharp switch that can itself start or stop the growth. Only this cycle's own layers lend their curves, so another cycle on this face may crowd the same fragment differently. A molecule that may lie on top of the layer takes almost no room, so one that evaporates slowly can pile up past a layer. A metal complex's saddle is raised as its reactants are, and any other by the mean of its two sides. There are no hydrogen bonds between unlike species, so NH3 and H2O are hindered too much. In 5678 of our rev-vdW-DF2 calculations of a fragment or a saddle in a layer of another, made after this rule was chosen, the mean rise was 0.52 eV, and 0.80 eV by this rule, whose mean error was 0.50 eV (77% of the rises' mean size). 40% of those layers were of O, CO, Cl or F, and 75% on pure metals. A full layer can jam, since a step's products need their whole size in it, which can give a false lack of growth. Growth can be very sensitive to those sizes: making one residue 7% smaller cut one cycle's a hundredfold, and giving fragments that differ only in H their own sizes, in place of one, moved some onsets by over 200 K, in several functionals alike. The model also assumes that H crowds only H, that bare metal atoms crowd only each other, that a co-reactant's own O, N, halogen, Si, B, Al or Zn species crowd only each other (but for O beside a halide or oxide precursor), and that all the rest crowd each other. In DFT's layers those groups do crowd each other. The assumption stands in for a real layer's defects and for reactions on top of it, so the groups' amounts can add up to more than a real face holds. One further run has a single group."}, "checks_against_measurements": ["This model missed our pass mark against published processes (70% of each outcome right, and temperatures within 50 K, better than guessing their median and 75% in order). So did an earlier version, whose cases guided its changes. It ran at its own doses, on flat faces, and is fitted to no case, but wasn't built blind to any. Growth counted, self-limited or not, at any temperature that the paper tried, unless one foreign solid stayed favoured. The figures are rev-vdW-DF2's. Its new cases are too few for a pass. Of 6 processes that grew the metal, it grew it in 3, but all of those are just old cases with one more dose. In 6 that grew an oxide or a nitride, it grew no metal, but nothing else either. For 7 precursors, its temperatures of decomposition were a mean 219 K from the published ones (42% of the absolute temperature; +162 K with its sign), or 120 K (23%; +40 K) if their carbon can become graphite, against 85 K for guessing their median. Many of the published ones are only upper bounds, and one is disputed. On the old cases, which are no test of the changes, it grew the metal in 19 of the 24 that did (RPBE in 4, and rev-vdW-DF2 in 2 if every adsorbate crowds every other), and wrongly in 3 of the 11 that didn't. It was off by 78 K (16%; +58 K) in 18 lowest reported temperatures of growth, against 47 K for guessing, and by 267 K (50%; +255 K) in 8 of decomposition, or 126 K (24%; +37 K) with graphite, against 86 K. Temperatures outside 50 to 650 °C count as those ends, and without graphite 9 of the 15 precursors didn't decompose below 650 °C. Most of the processes that grew the metal burn the ligands of Ru, Rh or Ir, and none confirms the model's growth from a chloride, or of a silicide or an aluminide.", "The model also missed our pass mark on published processes for Co, Cu, Ni, Pt, W and four nitrides, with no silicide or aluminide among them. They were listed beforehand, but the model was then changed after runs on closely related cycles, and a few weren't calculated. In rev-vdW-DF2 it grew the metal in 13 of 15 that did (7 if every adsorbate crowds every other, and 4 in RPBE), though two of those were only a Cu precursor's own decomposition. The count stayed at 13 until more of nitrogen's steps were added, which made it 14, but that came after these results had been seen, so the gain is no test. It grew the metal in just 2 of 12 more that had been set aside as poorer tests. It grew a conducting nitride in 2 of 10 that did, and only from 450 °C. Of 28 that gave an oxide, another nitride or nothing, it wrongly grew the conductor in 11 (4 with that crowding), and nothing in 14. With O₂ or O₃ as the only co-reactant, all 12 processes of Co, Cu, Ni and W really gave oxides, but it gave the metal in 7. It was off by a mean 122 K (23% of the absolute temperature; +89 K with its sign) in 11 lowest reported temperatures of growth, most of all on the nitrides, against 79 K for guessing their median. In 11 temperatures of decomposition, many only bounds and none on Cu or Ni, it was off by 264 K (51%; +264 K), or 135 K (26%; +84 K) with graphite, against 66 K. Those figures count as 650 °C the 2 that didn't grow below that, and the 7 that didn't decompose (1 with graphite).", "Against the tabulated enthalpies of 26 whole reactions of 12 precursors (halides, carbonyls and RuO₄), for each molecule of precursor, the mean absolute error was 1.57 eV (47% of the mean size) in rev-vdW-DF2, 1.59 (47%) in r²SCAN+rVV10, 1.94 (57%) in optB88-vdW and 1.76 (52%) in RPBE. Every one was too far uphill in every method, so the methods' spread doesn't show this error. VASP repeated three of them in all but RPBE, and was a further 0.05 to 0.36 eV uphill (2% to 13% of the error). In rev-vdW-DF2, 93 differences between them of over 0.3 eV (5.1 on average) were 15% off, and 95% had the right sign. So rev-vdW-DF2 missed our pass mark (0.5 eV and 15%). For 3 that burn two precursors' ligands, the mean absolute error was 5.53 eV (8.9% of the mean size) in rev-vdW-DF2, 4.46 (7.1%) in r²SCAN+rVV10, 5.67 (9.1%) in optB88-vdW and 4.88 (7.8%) in RPBE. So rev-vdW-DF2 missed our pass mark (the same).", "Against 15 barriers of small molecules on Ru, Rh, Ir and NiAl, derived from measurements (three are those of functionals that match molecular beams, one of them RPBE), the mean absolute error was 0.41 eV (46% of the mean size) in rev-vdW-DF2, 0.50 (55%) in r²SCAN+rVV10, 0.35 (39%) in optB88-vdW and 0.16 (18%) in RPBE. On average rev-vdW-DF2 put the 7 from the gas 0.56 eV (77%) too low, the 5 splittings on the surface 0.29 eV (31%) too low and the 3 recombinations 0.28 eV (22%) too high. In rev-vdW-DF2, 29 differences between them of over 0.2 eV (0.87 on average) were 58% off, and 86% had the right sign. So rev-vdW-DF2 missed our pass mark (0.2 eV and 25%, with differences under 50% off and 85% right in sign). RPBE met it. Trends between faces are barely tested. No measured case had a halogen, a precursor or a large ligand, or was on Mo or a silicide.", "Against 9 binding energies of H, O and small molecules on Ru, Rh and Ir, derived from measurements, the mean absolute error was 0.33 eV (29% of the mean size) in rev-vdW-DF2, 0.49 (43%) in r²SCAN+rVV10, 0.33 (29%) in optB88-vdW and 0.29 (25%) in RPBE. In rev-vdW-DF2, all of them were too strong. RPBE's error is mostly that of NH₃ and two alkanes, which it binds too weakly or not at all. In rev-vdW-DF2, 7 differences between them of over 0.2 eV (0.61 on average) were 25% off, and 100% had the right sign. So rev-vdW-DF2 missed our pass mark (0.2 eV and 25%, with differences under 50% off and 85% right in sign). Trends between faces are barely tested. No measured case had a halogen, a precursor or a large ligand, or was on Mo or a compound."], "this_network": {"fragments": 59, "steps": {"with a saddle": 85, "with no saddle on their lowest proposed path": 10, "with an estimated top": 30, "dropped, since a fragment of theirs falls apart by itself": 5, "left out for want of a value": 4}, "layers": 7, "left_out": ["Ta(NH2)I5* → Ta(HI)(NH)I4*", "Ta(NH2)I5* + H* → Ta(NH2)I4* + HI*", "TaNI4* → TaI4* + N*", "Ta(NH2)I2* → Ta(HI)(NH)I*"]}, "how_steps_are_given": "Each functional's list is the reaction energy and the barrier (electronic, in eV), and log10 of the rate constant per second at 200, 300 and 400 °C. All are for the bare face, and count from reactants that lie apart, so crowding changes them. A rate is the constant times each reactant's coverage, and a landing's is for one site at its dose's pressure. The bonds and the prefactor are rev-vdW-DF2's, and the prefactor goes with the electronic barrier at 300 °C. The lists of fastest steps rank only scissions, chosen transfers and desorption, and not additions or most other reverse steps, which may be faster.", "cycle": {"simulation": "rev-vdW-DF2's at 375 °C", "outcome": "self-limited growth; a dose converts or removes nearly all of the main solid within reach, so the amounts may depend on that assumed depth", "its last cycle's balance for each Ta atom, to two figures, without traces but with side reactions, which an endless supply of gas can make huge": "47 TaI5(g) + 29000 N2H4(g) → 0.012 Ta4N5(s) + 0.15 Ta5N6(s) + 0.17 TaN(s) + 46 TaI4(g) + 58000 H2(g) + 25 I2(g) + 29000 N2(g) + 0.3 NH3(g) + 0.11 HI(g) + 0.08 I(g)", "doubt": "For its gases to leave at 375 °C, the model's crowding has to weaken their binding: TaI4's by at least 2.9 eV and I2's by at least 3.2 eV. On a real face they may stay, or react in another way.", "route": "One closed route along that cycle's net flows, for one unit of Ta5N6. Others run beside it, so its net reaction needn't be the balance.", "net": {"reaction": "5 TaI5(g) + 3 N2H4(g) → Ta5N6(s) + 6 H2(g) + 25/2 I2(g)", "electronic energy, and free energy at 200, 300 and 400 °C with each gas at 1 bar, in eV": {"rev-vdW-DF2": [2.39, -4.82, -5.96, -7.1], "r²SCAN+rVV10": [3.71, -3.5, -4.64, -5.78], "optB88-vdW": [2.68, -4.52, -5.66, -6.8], "RPBE": [5.25, -1.96, -3.1, -4.24]}, "agreement": "The functionals agree on the sign at 300 °C, where they differ by up to 2.86 eV, or 59% of its mean size."}, "doses": [{"dose": "TaI5", "sum": "5 TaI5(g) + 5 N* → 5 TaN(s) + 25/2 I2(g)", "steps": [{"step": "TaI5(g) → TaI2* + 3 I*", "times": "5", "note": "No minimum was found for TaI5*, whose pieces stand for it.", "rev-vdW-DF2": [-8.53, 0.0, 3.5, 3.4, 3.4], "r²SCAN+rVV10": [-9.21, 0.0, 3.5, 3.4, 3.4], "optB88-vdW": [-8.49, 0.0, 3.5, 3.4, 3.4], "RPBE": [-6.08, 0.0, 3.5, 3.4, 3.4]}, {"step": "TaI2* + N* → TaNI2*", "times": "5", "rev-vdW-DF2": [-0.96, 0.46, 7.9, 8.7, 9.3], "r²SCAN+rVV10": [-1.15, 0.5, 7.5, 8.5, 9.1], "optB88-vdW": [-1.06, 0.44, 8.1, 8.9, 9.5], "RPBE": [-1.18, 0.5, 7.5, 8.4, 9.1], "bonds_at_the_saddle": "Ta–N 3.39 Å", "log10_prefactor": 12.8}, {"step": "TaNI2* → TaNI* + I*", "times": "5", "rev-vdW-DF2": [-0.14, 0.02, 11.8, 11.8, 11.8], "r²SCAN+rVV10": [-0.11, 0.08, 11.1, 11.3, 11.4], "optB88-vdW": [-0.08, 0.09, 11.1, 11.2, 11.4], "RPBE": [-0.15, 0.19, 10.0, 10.4, 10.6], "bonds_at_the_saddle": "Ta–I 3.95 Å", "log10_prefactor": 12.0}, {"step": "TaNI* → TaN* + I*", "times": "5", "rev-vdW-DF2": [-0.08, 0.24, 9.9, 10.3, 10.6], "r²SCAN+rVV10": [-0.05, 0.25, 9.8, 10.2, 10.6], "optB88-vdW": [-0.14, 0.15, 10.8, 11.1, 11.3], "RPBE": [0.12, 0.37, 8.5, 9.2, 9.7], "bonds_at_the_saddle": "Ta–I 3.04 Å", "log10_prefactor": 12.5}, {"step": "TaN* → TaN(s), as at a kink, with no saddle by assumption", "times": "5", "reaction_energy_eV": {"rev-vdW-DF2": -1.39, "r²SCAN+rVV10": -1.53, "optB88-vdW": -1.29, "RPBE": -1.14}}, {"step": "2 I* → I2(g)", "times": "25/2", "note": "No minimum was found for I2*, whose pieces stand for it.", "rev-vdW-DF2": [5.37, 5.37, -40.9, -31.1, -24.2], "r²SCAN+rVV10": [5.88, 5.88, -46.3, -35.6, -28.0], "optB88-vdW": [5.44, 5.44, -41.7, -31.7, -24.7], "RPBE": [4.41, 4.41, -30.7, -22.6, -17.0], "log10_prefactor": 16.1}]}, {"dose": "N2H4", "sum": "5 TaN(s) + 3 N2H4(g) → Ta5N6(s) + 6 H2(g) + 5 N*", "steps": [{"step": "N2H4(g) → N2H4*", "times": "3", "rev-vdW-DF2": [-2.03, 0.0, 5.2, 5.1, 5.1], "r²SCAN+rVV10": [-2.23, 0.0, 5.2, 5.1, 5.1], "optB88-vdW": [-2.05, 0.0, 5.2, 5.1, 5.1], "RPBE": [-1.17, 0.0, 5.2, 5.1, 5.1]}, {"step": "N2H4* → NH2NH* + H*", "times": "3", "rev-vdW-DF2": [-1.47, 0.51, 9.4, 10.1, 10.6], "r²SCAN+rVV10": [-1.53, 0.54, 9.2, 9.9, 10.4], "optB88-vdW": [-1.49, 0.53, 9.2, 9.9, 10.4], "RPBE": [-1.29, 0.5, 9.6, 10.3, 10.7], "bonds_at_the_saddle": "N–H 1.31 Å", "log10_prefactor": 14.6}, {"step": "NH2NH* → NH2N* + H*", "times": "3", "rev-vdW-DF2": [-0.8, 0.87, 5.4, 6.8, 7.7], "r²SCAN+rVV10": [-0.84, 0.91, 5.0, 6.4, 7.4], "optB88-vdW": [-0.84, 0.89, 5.3, 6.7, 7.6], "RPBE": [-0.87, 0.81, 6.1, 7.3, 8.2], "bonds_at_the_saddle": "N–H 1.39 Å", "log10_prefactor": 14.4}, {"step": "NH2N* → NHN* + H*", "times": "3", "rev-vdW-DF2": [-1.22, 0.91, 4.5, 5.9, 6.9], "r²SCAN+rVV10": [-1.33, 0.98, 3.8, 5.3, 6.4], "optB88-vdW": [-1.19, 0.98, 3.8, 5.3, 6.4], "RPBE": [-0.9, 1.05, 3.0, 4.7, 5.9], "bonds_at_the_saddle": "N–H 1.32 Å", "log10_prefactor": 13.9}, {"step": "NHN* → NH* + N*", "times": "3", "rev-vdW-DF2": [-1.6, 0.81, 5.3, 6.7, 7.7], "r²SCAN+rVV10": [-1.65, 0.91, 4.2, 5.9, 7.0], "optB88-vdW": [-1.76, 0.76, 5.8, 7.2, 8.1], "RPBE": [-1.81, 0.82, 5.2, 6.6, 7.6], "bonds_at_the_saddle": "N–N 2.00 Å", "log10_prefactor": 13.8}, {"step": "NH* → H* + N*", "times": "3", "rev-vdW-DF2": [-0.04, 1.58, -2.6, 0.1, 2.0], "r²SCAN+rVV10": [-0.03, 1.64, -3.1, -0.3, 1.6], "optB88-vdW": [-0.07, 1.62, -3.0, -0.2, 1.8], "RPBE": [-0.02, 1.62, -2.9, -0.2, 1.8], "bonds_at_the_saddle": "N–H 1.46 Å", "log10_prefactor": 14.1}, {"step": "5 TaN(s) + N* → Ta5N6(s)", "reaction_energy_eV": {"rev-vdW-DF2": 0.7, "r²SCAN+rVV10": 0.81, "optB88-vdW": 0.7, "RPBE": 0.83}}, {"step": "2 H* → H2(g)", "times": "6", "note": "No minimum was found for H2*, whose pieces stand for it.", "rev-vdW-DF2": [1.92, 1.92, -4.5, -1.0, 1.4], "r²SCAN+rVV10": [2.09, 2.09, -6.3, -2.5, 0.2], "optB88-vdW": [1.9, 1.9, -4.3, -0.9, 1.6], "RPBE": [1.61, 1.61, -1.2, 1.7, 3.8], "log10_prefactor": 15.9}]}]}, "competing_reactions": {"fastest_steps_of_each_reactant_and_ligand": {"N2H4*": [{"step": "N2H4* → 2 NH2*", "rev-vdW-DF2": [-3.77, 0.27, 11.2, 11.5, 11.8], "r²SCAN+rVV10": [-4.01, 0.33, 10.5, 11.0, 11.4], "optB88-vdW": [-3.88, 0.24, 11.5, 11.8, 12.1], "RPBE": [-3.75, 0.28, 11.0, 11.5, 11.8], "bonds_at_the_saddle": "N–N 1.72 Å", "log10_prefactor": 13.9}, {"step": "N2H4* → NH2NH* + H*", "values": "as above"}, {"step": "N2H4* + I* → NH2NH* + HI*", "rev-vdW-DF2": [1.04, 1.59, -2.0, 0.6, 2.5], "r²SCAN+rVV10": [1.18, 1.72, -3.5, -0.6, 1.5], "optB88-vdW": [1.06, 1.6, -2.2, 0.5, 2.4], "RPBE": [1.16, 1.68, -3.0, -0.2, 1.8], "bonds_at_the_saddle": "N–H 2.14 Å, H–I 1.68 Å", "log10_prefactor": 14.6}, {"step": "N2H4* → N2H4(g)", "rev-vdW-DF2": [2.03, 2.03, -3.4, 0.2, 2.7], "r²SCAN+rVV10": [2.23, 2.23, -5.5, -1.5, 1.2], "optB88-vdW": [2.05, 2.05, -3.6, 0.0, 2.5], "RPBE": [1.17, 1.17, 5.8, 7.8, 9.2], "log10_prefactor": 18.1}]}, "the_precursor_alone": {"about": "One dose and purge of the precursor on the clean face at 400 °C, in rev-vdW-DF2's simulation.", "gases_given_off_less_taken_up_per_nm2": {"TaI5(g)": -550, "TaI4(g)": 550, "I2(g)": 280, "I(g)": 0.8}, "left_on_each_nm2": {"I*": 3.5, "TaNI3*": 0.58}, "doubt": "For its gases to leave at 400 °C, the model's crowding has to weaken their binding: TaI4's by at least 2.8 eV, I2's by at least 3.1 eV and I's by at least 1.8 eV. On a real face they may stay, or react in another way.", "one_of_its_routes": "TaI5(g) → TaI4(g) + 1/2 I2(g)", "steps": [{"step": "TaI5(g) → TaI2* + 3 I*", "values": "as above"}, {"step": "TaI2* + I* → TaI3*", "rev-vdW-DF2": [0.19, 0.22, 10.0, 10.4, 10.7], "r²SCAN+rVV10": [0.17, 0.2, 10.1, 10.5, 10.8], "optB88-vdW": [0.18, 0.2, 10.2, 10.6, 10.8], "RPBE": [0.24, 0.28, 9.4, 9.9, 10.2], "bonds_at_the_saddle": "Ta–I 3.30 Å", "log10_prefactor": 12.3}, {"step": "TaI3* + I* → TaI4*", "note": "Its lowest proposed path had no saddle. Any further barrier is the height of a pose on that path over the lowest one. In DFT further bonds parted beyond its top.", "rev-vdW-DF2": [1.52, 1.52, -3.2, -0.3, 1.8], "r²SCAN+rVV10": [1.59, 1.59, -3.9, -0.9, 1.2], "optB88-vdW": [1.43, 1.43, -2.3, 0.5, 2.4], "RPBE": [1.29, 1.29, -0.7, 1.8, 3.5], "log10_prefactor": 13.1}, {"step": "TaI4* → TaI4(g)", "rev-vdW-DF2": [5.47, 5.47, -39.1, -29.1, -22.2], "r²SCAN+rVV10": [5.76, 5.76, -42.2, -31.7, -24.4], "optB88-vdW": [5.49, 5.49, -39.4, -29.4, -22.4], "RPBE": [3.37, 3.37, -16.8, -10.7, -6.5], "log10_prefactor": 19.0}, {"step": "2 I* → I2(g)", "times": "1/2", "values": "as above"}]}, "by_thermodynamics": {"about": "Each reactant's most favourable overall reaction by itself or with the film, whatever its rate, among the calculated solids and this network's gases, by rev-vdW-DF2's free energy at 300 °C.", "TaI5": {"reaction": "TaI5(g) → TaI5(s)", "electronic energy, and free energy at 200, 300 and 400 °C with each gas at 1 bar, in eV": {"rev-vdW-DF2": [-1.25, -0.3, -0.11, 0.06], "r²SCAN+rVV10": [-1.37, -0.42, -0.23, -0.05], "optB88-vdW": [-1.54, -0.59, -0.4, -0.22], "RPBE": [0.67, 1.62, 1.8, 1.98]}, "agreement": "The functionals disagree on the sign at 300 °C, where they differ by up to 2.20 eV, or 346% of its mean size."}, "N2H4": {"reaction": "10 TaN(s) + N2H4(g) → 2 Ta5N6(s) + 2 H2(g)", "electronic energy, and free energy at 200, 300 and 400 °C with each gas at 1 bar, in eV": {"rev-vdW-DF2": [-1.92, -3.01, -3.12, -3.24], "r²SCAN+rVV10": [-1.81, -2.9, -3.02, -3.14], "optB88-vdW": [-2.19, -3.28, -3.4, -3.52], "RPBE": [-1.18, -2.27, -2.39, -2.51]}, "agreement": "The functionals agree on the sign at 300 °C, where they differ by up to 1.01 eV, or 34% of its mean size."}}, "decomposition_in_the_gas": {"method": "Single points in Gaussian bases in our DFT code, on PBE0-D3(BJ) structures, for the single steps that a search with the learned potential OrbMol-v2 found likeliest. Saddles have transition-state theory's rates, and bonds that break without one a ceiling, from rejoining at every collision. The rates are for 10 Pa of the vapour in 100 Pa of N2, and are forward ones alone, so less is lost where the products rejoin. Surfaces, chains and routes of several steps aren't counted, and can be far faster. Against 5 measured rates of silanes' and aluminium alkyls' eliminations at high pressure, the rates were off by a mean factor of 18.1 in ωB97M-V, 19.8 in PBE0-D3(BJ) and 86.0 in r²SCAN-D4. As free-energy barriers, in ωB97M-V, 8 differences between them of over 0.2 eV (0.68 on average) were 29% off, and 100% had the right sign. So ωB97M-V missed our pass mark (tenfold, with differences under 50% off and 85% right in sign). No transition metal's rate was checked, nor the slowing at low pressure. These rates aren't in the simulation.", "TaI5": {"fastest_at_400_°C": "TaI5 → TaI4 + I", "doubts": ["Some of these results are doubtful; see the notes after them."], "log10 of a ceiling on the calculated channels' forward rate per second at 200, 300 and 400 °C": {"ωB97M-V": [-0.5, 1.7, 3.1], "PBE0-D3(BJ)": [-3.6, -0.6, 1.3], "r²SCAN-D4": [-3.6, -0.6, 1.3], "ωB97M(2)": [-3.8, -0.8, 1.2], "CCSD(T)": [-3.2, -0.3, 1.5]}, "notes_on_the_results": {"doubts": ["ωB97M-V's energy of TaI5 → TaI4 + I is 31 kJ/mol below CCSD(T)'s 212 (both electronic), so the main value is unsure."]}}, "N2H4": {"fastest_at_400_°C": "N2H4 → 2 NH2", "doubts": ["The total lacks N2H4 → NHNH + H2, which has no rate but may be faster."], "log10 of a ceiling on the calculated channels' forward rate per second at 200, 300 and 400 °C": {"ωB97M-V": [-16.7, -11.6, -8.0], "PBE0-D3(BJ)": [-16.1, -11.1, -7.6], "r²SCAN-D4": [-13.5, -9.0, -5.9], "ωB97M(2)": [-16.8, -11.7, -8.1], "CCSD(T)": [-15.6, -10.7, -7.3]}}}}, "simulated_growth": {"about": "Simulated every 25 °C. Growth is the metal's atoms a nm² in the last cycle, and counts from 0.15. It's unlimited, as in chemical vapour deposition, if it's over 30 or if a dose of the precursor by itself still deposits over a quarter as much after 200 to 1,900 s of it, on the shared steps, which lack any traps or routes that this cycle's add. That deposit may then still be changing, by tenfold or more. What one reactant deposits otherwise is named at about that share, and etching is a net loss of the metal. Such rates assume an endless supply of gas. Self-limited growth needn't be saturated, since the cycle may clear the residues that stop a reactant by itself. A window is where growth is self-limited, the metal's share of the deposit is within 9 at.% of the film's, the precursor doesn't go on depositing with its residues, and no foreign solid is named. One is named only if it's favoured at the end of every dose (in unlimited growth, of the precursor's), among the elements and the incomplete set of compounds, nearly all binary, that were calculated. The face also has to hold over one atom a nm² of each of its foreign elements, even if only in whole ligands, so a solid may be favoured within a window too. Of several, the one that gains most for each of its atoms is named, though another may be more stable. Where the cycles swing, and no solid passes that test in all of them, one that passes it in over half of them is named. All four functionals put every checked deposition from a halide, a carbonyl or RuO4 too far uphill, by about half of its enthalpy's mean size, so a lack of growth, or etching, may be false even where they agree.", "doubt": "On a nitride the model has only some of the states through which a real cycle may run, and the metal has to lose its halogens and organic ligands before it joins the film. That can decide the outcome, so a lack of growth may be false. At 425 °C in r²SCAN+rVV10; 425 to 450 °C in optB88-vdW; 500 °C in RPBE the deposit has over 1.25 N for each Ta, so it's partly or wholly a higher nitride, though within 9 at.% of TaN. TaI4 leaves as fast as its vapour pressure in the model allows at 150 °C in rev-vdW-DF2; 200 to 225 °C in optB88-vdW. That rate is an upper bound, and the pressure can be several powers of ten off, so any etching, onset or end of growth there is unsure. In rev-vdW-DF2 TaI5's dose is over 10,000 times its vapour pressure at 50 °C, so it would probably just condense there. The model doesn't let it, so any growth there may be false. In rev-vdW-DF2 at 375 °C more of the metal goes into Ta5N6 than into TaN. It counts as the film because the whole deposit is within 9 at.% of its composition. In rev-vdW-DF2 at 200 to 400 °C a dose converts or removes nearly all of the main solid in the one layer within reach, so with a deeper reach it might go on.", "rev-vdW-DF2": {"outcomes": {"50 to 175 °C": "no growth of TaN", "200 to 300 °C": "no growth of TaN; a dose converts or removes nearly all of the main solid within reach, so the amounts may depend on that assumed depth", "325 to 650 °C": "self-limited growth; a dose converts or removes nearly all of the main solid within reach, so the amounts may depend on that assumed depth"}, "°C": [100, 150, 200, 250, 300, 350, 400], "Ta in a cycle": [0, 0, 0, 0, 0.14, 1.9, 3.6], "N in a cycle": [0, 0, 0, 0, 0.17, 2.3, 4.1], "Ta from the precursor alone": [0, 0, 0, -0.036, 0, 0.0058, 0.016], "at_300_°C_where_the_cycles_give_no_growth": {"left_on_each_nm2": {"N*": 3.5, "H*": 2.9, "TaNI3*": 2.3, "I*": 0.26}, "most_limiting_step": "TaNI* → TaN* + I*, in the dose and purge of TaI5. Its barrier on the bare face is 0.24 eV. Made ten times faster both ways, it raises the growth a few cycles later from 0.14 to 0.48, the most of 21 tried that pile up no residue. Over the last 20 of 200 more cycles the mean growth is 0.48 with that haste, and 0.14 without."}}, "r²SCAN+rVV10": {"outcomes": {"50 to 350 °C": "no growth of TaN", "375 to 400 °C": "self-limited growth, off the film's composition", "425 to 650 °C": "self-limited growth; a dose converts or removes nearly all of the main solid within reach, so the amounts may depend on that assumed depth"}, "°C": [100, 150, 200, 250, 300, 350, 400], "Ta in a cycle": [0, 0, 0, 0, 0, 0.075, 0.81], "N in a cycle": [0, 0, 0.011, 0, 0.0062, 0.11, 1.2], "Ta from the precursor alone": [0, 0, 0, 0, -0.057, 0, -0.006], "at_350_°C_where_the_cycles_give_no_growth": {"left_on_each_nm2": {"N*": 3.5, "H*": 3.0, "TaNI3*": 2.4, "I*": 0.18}, "most_limiting_step": "TaNI* → TaN* + I*, in the dose and purge of TaI5. Its barrier on the bare face is 0.25 eV. Made ten times faster both ways, it raises the growth a few cycles later from 0.075 to 0.19, the most of 23 tried that pile up no residue. Over the last 20 of 200 more cycles the mean growth is 0.19 with that haste, and 0.075 without."}}, "optB88-vdW": {"outcomes": {"50 to 325 °C": "no growth of TaN", "350 °C": "self-limited growth, off the film's composition", "375 to 400 °C": "self-limited growth, off the film's composition; a dose converts or removes nearly all of the main solid within reach, so the amounts may depend on that assumed depth", "425 to 650 °C": "self-limited growth; a dose converts or removes nearly all of the main solid within reach, so the amounts may depend on that assumed depth"}, "°C": [100, 150, 200, 250, 300, 350, 400], "Ta in a cycle": [0, 0, 0, 0, 0.031, 0.59, 4.2], "N in a cycle": [0, 0, 0, 0, 0.05, 0.93, 6.3], "Ta from the precursor alone": [0, 0, -0.019, -0.01, 0, -0.016, 0], "at_325_°C_where_the_cycles_give_no_growth": {"left_on_each_nm2": {"N*": 3.6, "TaNI3*": 2.3, "H*": 1.5, "I*": 0.27}, "most_limiting_step": "TaNI* → TaN* + I*, in the dose and purge of TaI5. Its barrier on the bare face is 0.15 eV. Made ten times faster both ways, it raises the growth a few cycles later from 0.14 to 0.39, the most of 20 tried that pile up no residue. Over the last 20 of 200 more cycles the mean growth is 0.39 with that haste, and 0.14 without."}}, "RPBE": {"outcomes": {"50 to 250 °C": "no growth of TaN", "275 to 300 °C": "self-limited growth, off the film's composition", "325 to 475 °C": "self-limited growth, off the film's composition; a dose converts or removes nearly all of the main solid within reach, so the amounts may depend on that assumed depth", "500 to 650 °C": "self-limited growth; a dose converts or removes nearly all of the main solid within reach, so the amounts may depend on that assumed depth"}, "°C": [100, 150, 200, 250, 300, 350, 400], "Ta in a cycle": [0, 0, 0, 0.098, 1.9, 3.7, 3.9], "N in a cycle": [0, 0.011, 0, 0.15, 3.0, 6.1, 6.3], "Ta from the precursor alone": [0, -0.01, 0, 0, 0, 0, -0.0052], "at_250_°C_where_the_cycles_give_no_growth": {"left_on_each_nm2": {"N*": 2.8, "TaNI3*": 2.0, "NH*": 0.78, "I*": 0.58}, "most_limiting_step": "2 I* → I2(g), in the dose and purge of TaI5. Its barrier on the bare face is 4.41 eV. Made ten times faster both ways, it raises the growth a few cycles later from 0.098 to 0.31, the most of 29 tried that pile up no residue. Over the last 20 of 200 more cycles the mean growth is 0.31 with that haste, and 0.098 without."}}, "rev-vdW-DF2, if every adsorbate crowds every other": {"50 to 250 °C": "no growth of TaN", "275 to 375 °C": "self-limited growth", "400 °C": "self-limited growth; a dose converts or removes nearly all of the main solid within reach, so the amounts may depend on that assumed depth", "425 to 450 °C": "self-limited growth", "475 °C": "self-limited growth, off the film's composition", "500 to 650 °C": "self-limited growth; a dose converts or removes nearly all of the main solid within reach, so the amounts may depend on that assumed depth"}, "rev-vdW-DF2, if a metal atom can join or leave the film with one halogen, as at a kink": {"50 to 175 °C": "no growth of TaN", "200 to 225 °C": "no growth of TaN; a dose converts or removes nearly all of the main solid within reach, so the amounts may depend on that assumed depth", "250 °C": "self-limited growth; a dose converts or removes nearly all of the main solid within reach, so the amounts may depend on that assumed depth", "275 °C": "self-limited growth", "300 to 350 °C": "self-limited growth; a dose converts or removes nearly all of the main solid within reach, so the amounts may depend on that assumed depth", "375 °C": "self-limited growth", "400 to 650 °C": "self-limited growth; a dose converts or removes nearly all of the main solid within reach, so the amounts may depend on that assumed depth"}}, "one_simulated_cycle": {"about": "Cycle 9 of rev-vdW-DF2's simulation at 375 °C, on each nm². Only the largest amounts are given.", "doses": [{"dose": "TaI5", "gases_given_off_less_taken_up": {"TaI5(g)": -130, "TaI4(g)": 130, "I2(g)": 71, "I(g)": 0.2, "H2(g)": 0.064}, "left_after_its_purge": {"I*": 3.5, "N*": 1.9, "TaNI3*": 0.83, "H*": 0.09}, "change_in_solids": {"TaN(s)": 8.2, "Ta5N6(s)": -1.0, "Ta4N5(s)": -0.073, "Ta3N5(s)": -0.026}}, {"dose": "N2H4", "gases_given_off_less_taken_up": {"H2(g)": 160000, "N2H4(g)": -82000, "N2(g)": 82000, "NH3(g)": 0.85, "HI(g)": 0.32, "I2(g)": 0.18, "I(g)": 0.025}, "left_after_its_purge": {"N*": 3.6, "I*": 3.4, "TaNI3*": 0.61, "H*": 0.21}, "change_in_solids": {"TaN(s)": -7.7, "Ta5N6(s)": 1.5, "Ta4N5(s)": 0.11, "Ta3N5(s)": 0.036}}]}, "simulated_window_up_to_400_°C": {"rev-vdW-DF2": "325 to 400 °C", "r²SCAN+rVV10": "none", "optB88-vdW": "none", "RPBE": "none", "agreement": "The functionals disagree on whether there is one.", "rev-vdW-DF2, if every adsorbate crowds every other": "275 to 400 °C", "rev-vdW-DF2, if the steps whose tops weren't found have no barrier": "325 to 400 °C", "rev-vdW-DF2, if a metal atom can join or leave the film with one halogen, as at a kink": "250 to 400 °C", "self-limited growth, without the window's other conditions": {"rev-vdW-DF2": "325 to 400 °C", "r²SCAN+rVV10": "375 to 400 °C", "optB88-vdW": "350 to 400 °C", "RPBE": "275 to 400 °C"}}}